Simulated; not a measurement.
{"formula": "ScAlN2", "space_group": "Pmc2_1", "property": "point defect", "of": {"defect": "N on Al's site"}, "method": {"name": "r²SCAN supercell at one k-point, searched from several starting structures in PBEsol, relaxed in VASP, given its energies by single points in our DFT code, corrected for its size, and set against HSE06's band edges", "program": "VASP 6.6.1 for the supercells' structures, with our DFT code for their energies, our DFT code for the band edges and the permittivity, and pydefect 0.10.1 for the correction", "known_error": "This sort of defect wasn't checked systematically, but donors' levels deeper than 0.1 eV were 0.4 eV from measured ones on average, and anion vacancies' 0.6 eV; formation energies were 0.5 eV off for Schottky and Frenkel pairs, nearly all in halides, and a like calculation of neutral oxygen vacancies was 0.8 eV off. All those tests but the oxygen vacancies' had VASP's energies for the supercells, and not our DFT code's. The cells weren't relaxed again in our DFT code, which would usually change the energies only slightly. A capture's relaxation and emission peak are more sensitive to that."}, "notes": ["Charges from +2 to −4 were calculated, in a supercell of 64 atoms whose images lie 9.9 Å apart. There, at one mean-value k-point, away from Γ, VASP relaxed 26 defect structures with PBEsol, and then, with r²SCAN, the best at each charge that the defect held. A relaxation stops, often at its first step in the second functional, once it is predicted to gain under 4 meV more in the first or 8 meV in the second, and that gain is counted. One that runs out of steps may have up to 50 meV left. The size correction (after Kumagai and Oba) uses a static permittivity of 9.8 to 15.4 by axis.", "The remaining notes are on the crystal's structure and ground state.", "The gap in r²SCAN is typically 20 to 30% too narrow, by our tests."], "caution": "Some of these results are doubtful; see the notes after them.", "structure": {"cell": {"a": 3.323, "b": 5.904, "c": 4.952}, "sites": [["Sc", "2a", 0, 0.1755, 0], ["Al", "2b", 0.5, 0.3403, 0.4814], ["N", "2a", 0, 0.1831, 0.5643], ["N", "2b", 0.5, 0.3594, 0.1015]], "relaxed_in": "r²SCAN", "starting_structure": "an ordered model of a disordered alloy, made by putting other elements into a structure from the Materials Project or the Crystallography Open Database and relaxing it with the learned potential PET-OMat"}, "values": {"host_band_gap_eV": 4.22, "stable_charges": null, "transition_levels": [{"charges": "+2/0", "above_valence_band_eV": 1.42, "below_conduction_band_eV": 2.8}, {"charges": "0/-2", "above_valence_band_eV": null, "below_conduction_band_eV": null}, {"charges": "-2/-3", "above_valence_band_eV": null, "below_conduction_band_eV": null}, {"charges": "-3/-4", "above_valence_band_eV": 3.23, "below_conduction_band_eV": 0.99}], "formation_energy_with_fermi_level_at_valence_band_top_eV": {"+2": 3.42, "+1": 4.99, "0": 6.26, "-1": 8.83, "-2": null, "-3": 13.85, "-4": 17.09}, "formation_energy_with_fermi_level_in_mid_gap_eV": 6.26, "growth_for_these_energies": {"favours_the_defect": "most", "chemical_potentials_from_elements_at_0_K_eV": {"N": -1.03, "Al": -2.23}, "in_equilibrium_with": ["the phases into which the crystal would decompose, in its place", "N₂ gas at 1000 K and 1 bar", "solid ScN from the Materials Project"]}, "opposite_growth": {"chemical_potentials_from_elements_at_0_K_eV": {"N": -3.06, "Al": -0.21}, "in_equilibrium_with": ["the phases into which the crystal would decompose, in its place", "solid ScAl₃ from the Materials Project"], "adds_to_formation_energy_eV": 4.05}, "unpaired_electrons": {"+2": 0, "0": 0, "-2": 0, "-3": 1, "-4": 0}, "capture_of_a_carrier": {"charge_before": -1, "captures": "hole", "zero_phonon_line_eV": 2.58, "relaxation_energy_eV": 1.16, "mean_phonon_energy_meV": 60, "huang_rhys_factor": 19.5, "classical_barrier_to_nonradiative_capture_eV": 0.43, "emission_peak_if_radiative_eV": 1.41, "emission_width_at_300_K_eV": 0.68}}, "ground_state": {"method": "r²SCAN", "program": "our DFT code", "energy_above_hull_meV_per_atom": 197, "magnetic_order": "none"}, "notes_on_the_results": {"notes": ["Aligned by the mean electrostatic potential, HSE06's valence-band top lies 0.62 eV below r²SCAN's, and its conduction-band bottom 0.20 eV above r²SCAN's, whose gap is 3.41 eV with the supercell's settings. Unless it is said below, a deep level stays put while those edges move, so its depth changes by that edge's shift.", "The formation energies and levels are from single points in our DFT code with r²SCAN, at the same k-point, on the structures that VASP relaxed: the perfect cell's and the defect's at charges of +2, +1, 0, −1, −2, −3 and −4. The elements' energies are our DFT code's too, as the chemical potentials are. The structures, the spins, the orbitals that decide which states count and the relaxation that follows a capture are VASP's. So are r²SCAN's own gap and band edges above.", "The level (+2/0) takes more than one electron at once (negative U), and there the charge +1 lies 0.15 eV higher.", "At a charge of +2, it has 3 N at 1.35 Å, where Al had 4 N at 1.87 to 1.95 Å, and lies 0.7 Å off the site. At a charge of 0, it has 2 N at 1.34 Å, where Al had 4 N at 1.87 to 1.95 Å, and lies 0.5 Å off the site. At a charge of −3, with one unpaired electron and 76% of the atoms' spin on two N, it has 1 N at 1.35 Å, where Al had 4 N at 1.87 to 1.95 Å, and lies 1.7 Å off the site. At a charge of −4, it has 1 N at 1.49 Å, where Al had 4 N at 1.87 to 1.95 Å, and lies 1.4 Å off the site, and one N atom has moved 1.6 Å away from the defect's site.", "At a charge of −2 it or the atoms near it can rearrange, but the best such structure that was found misses being stable by 0.60 eV where it comes nearest: it has 2 N at 1.45 to 1.49 Å, where Al had 4 N at 1.87 to 1.95 Å, and lies 1.1 Å off the site, and one N atom has moved 0.7 Å away from the defect's site.", "These energies put the crystal 197 meV per atom above its competing phases of other formulas, so it is taken as level with them, which narrows the chemical potentials' range or fixes them.", "At a charge of −1 the defect can capture a hole from the valence-band top, which frees 2.58 eV. The atoms then move, by 3.5 amu^½ Å in mass-weighted distance, and give 1.16 eV to phonons, so the emission peaks at 1.41 eV. Of that relaxation, 0.19 eV is the correction for the cell's size, mostly for the ions' polarisation beyond it. The motion and its forces are only those within the cell. By the forces that set off that motion, the phonons' mean energy is 60 meV, and so the Huang–Rhys factor is 19. That makes the band 0.62 eV wide at half its height in the cold, and 0.68 eV at 300 K. The two states' parabolas cross 0.43 eV up, which is the classical barrier to capture without light. Any error in HSE06's gap passes into these energies. This capture is at the level (0/−1), 2.58 eV above the valence-band top and 1.65 eV below the conduction-band bottom. That isn't among the levels above, since the state at a charge of −1 misses being stable by 0.04 eV where it comes nearest. In that state, with one unpaired electron and 56% of the atoms' spin on one N, it has 2 N at 1.40 Å, where Al had 4 N at 1.87 to 1.95 Å, and lies 1.1 Å off the site. Stiff modes rule the phonons' mean energy, so the Huang–Rhys factor is a lower bound. In our tests in GaN, this method's emission peaks were 0.15 to 0.9 eV too low.", "The closed shell at a charge of −2 came out unstable beside a stable open one, from whose structure it wasn't started. So a lower form or spin of it may have been missed, and its energy and levels aren't settled.", "These numbers aren't settled, and are only for information. The charges that came out stable are +2, 0, −3 and −4. With the Fermi level at the valence-band top, the formation energy came out at 11.92 eV at a charge of −2. Counted from the valence-band top, the runs put the level (0/−3) at 2.53 eV.", "N₂ is taken as no richer than at 1000 K and 1 bar, and all else is at 0 K. No growth is in equilibrium with so unstable a crystal. Its own atoms' chemical potentials are on average 0.20 eV higher than those that are used, and one element's may be several times that, which would shift the formation energies, but not the levels.", "The size correction reaches 2.2 eV, so the energy at a charge of −4 is less sure. Only the nearest neighbours are listed, so longer bonds may be left out. HSE06 often makes so wide a gap too narrow, by a few tenths of an eV or, in the widest, by over 2 eV, so levels may lie further from one edge or both than is given, and one just inside the true gap may be missed. The edges' error also passes into the formation energies of charged states, and of those with a shallow or localised carrier.", "The remaining notes are on the crystal's structure and ground state.", "Another structure of this formula, one from the Materials Project in space group Pna2_1, lies 20 meV per atom below the crystal."]}, "run_times": {"this_property": ["Our DFT code, r²SCAN single point, 9 runs: from 6 s (8 atoms, 90 k-points) to 52 s (64 atoms, 1 k-point, spin-polarised, charged cell) on 4 vCPUs (Intel Xeon), summing to 4.7 min.", "Our DFT code, HSE06 single point with band energies (8 atoms, 64 k-points, bands at 2 k-points): 16 s on 16 vCPUs (AMD EPYC).", "Our DFT code, r²SCAN single point with band energies (8 atoms, 250 k-points, bands at 4 k-points): 10 s on 4 vCPUs (Intel Xeon).", "Our DFT code, r²SCAN DFPT Γ-point phonons, permittivity and Born charges with their ground state (8 atoms, 90 k-points, further k-points of its own for the field's response): 10 s on 16 vCPUs (AMD EPYC).", "pydefect, finite-size charge corrections, 28 runs: 2 to 3 s each on 4 vCPUs (Intel Xeon), summing to 58 s.", "Its runs, timed or not, include those on the perfect crystal, and any on an element, but not those behind its hull of competing phases."]}}